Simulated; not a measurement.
{"formula": "BaLa2Sc2O7", "space_group": "P4_2/mnm", "property": "phonon spectrum", "method": {"name": "harmonic phonons by finite displacements in r²SCAN", "program": "The DFT code for the forces and phonopy 4.13 for the interpolation, with our own scripts for the force constants and sums", "known_error": "In our tests of r²SCAN on insulators without moments, the highest optical frequency at Γ, without any longitudinal shift, was typically 1.3% from the measured one (91 crystals) and the entropy at 298 K 1.2% (62), with nine in ten within about 6 and 4%, but one soft polar mode was 30% too low."}, "notes": ["The force constants are from frozen waves at 6 distinct wavevectors, on a superlattice that is at least 11 Å across.", "The LO–TO splitting is from Born charges and ε∞ found by perturbation theory with r²SCAN.", "The sums over the modes are given whether or not the crystal survives to each temperature, and leave out anharmonicity and thermal expansion.", "An instability between the calculated wavevectors could be missed, as could a weak one to a uniform strain.", "The Debye temperature is that of a Debye spectrum with the same mean frequency, and can lie far from the usual one, which rests on the sound waves.", "The dispersion's lines are in the reciprocal axes of the conventional cell, and run from Γ up to the wave that doubles the primitive cell. A point with * is interpolated, which is least sure for the lowest branches, and can make a real mode imaginary. At ζ = 0 the longitudinal modes have their shift for that direction. Only the lowest and the highest modes are listed, and … stands for the rest.", "The remaining notes are on the crystal's structure and ground state.", "The gap in r²SCAN is typically 20 to 30% too narrow, by our tests."], "structure": {"cell": {"a": 5.824, "c": 20.665}, "sites": [["Ba", "4f", 0.2417, 0.2417, 0], ["La", "8j", 0.23, 0.23, 0.1836], ["Sc", "8j", 0.2443, 0.2443, 0.4007], ["O", "4e", 0, 0, 0.0941], ["O", "4e", 0, 0, 0.3759], ["O", "4g", 0.2814, 0.7186, 0], ["O", "8h", 0, 0.5, 0.11], ["O", "8j", 0.305, 0.305, 0.2921]], "relaxed_in": "r²SCAN", "starting_structure": "a calculated one from the Materials Project"}, "values": {"has_imaginary_modes": false, "highest_frequency_cm-1": 706, "optical_frequencies_at_gamma_cm-1": [53, 53, 56, 56, 79, 83, 83, 85, 85, 86, 90, 95, 95, 96, 96, 97, 98, 104, 109, 111, 113, 116, 118, 121, 122, 131, 137, 137, 140, 141, 141, 141, 152, 152, 155, 155, 157, 163, 165, 168, 168, 172, 174, 174, 176, 176, 182, 182, 186, 193, 195, 198, 215, 215, 215, 227, 227, 230, 230, 234, 236, 236, 247, 247, 252, 253, 254, 255, 256, 256, 263, 263, 270, 276, 276, 278, 282, 282, 284, 291, 297, 297, 299, 299, 314, 314, 314, 314, 314, 319, 319, 334, 335, 343, 347, 351, 357, 366, 366, 369, 379, 379, 379, 397, 397, 400, 403, 405, 413, 416, 426, 431, 465, 465, 466, 475, 475, 484, 484, 494, 494, 494, 499, 499, 500, 506, 506, 507, 507, 507, 525, 525, 526, 526, 604, 635, 664, 695, 695, 706, 706], "frequencies_at_zone_boundary_cm-1": {"Z": [29, 29, 29, 29, 50, 50, 72, 72, 74, 74, 82, 82, 87, 87, 94, 94, 97, 97, 100, 100, 110, 110, 115, 115, 120, 120, 126, 126, 136, 136, 139, 139, 140, 140, 141, 141, 152, 152, 155, 155, 168, 168, 169, 169, 172, 172, 176, 176, 183, 183, 187, 187, 191, 191, 201, 201, 215, 215, 228, 228, 231, 231, 234, 234, 248, 248, 250, 250, 252, 252, 255, 255, 256, 256, 270, 270, 274, 274, 285, 285, 287, 287, 297, 297, 299, 299, 311, 311, 316, 316, 319, 319, 323, 323, 339, 339, 352, 352, 361, 361, 372, 372, 374, 374, 386, 386, 401, 401, 402, 402, 414, 414, 428, 428, 462, 462, 466, 466, 473, 473, 485, 485, 493, 493, 498, 498, 500, 500, 506, 506, 507, 507, 525, 525, 526, 526, 603, 603, 664, 664, 695, 695, 706, 706], "X": [63, 63, 73, 73, 78, 78, 79, 79, 83, 83, 86, 86, 91, 91, 92, 92, 98, 98, 102, 102, 105, 105, 109, 109, 111, 111, 114, 114, 126, 126, 135, 135, 149, 149, 153, 153, 169, 169, 171, 171, 181, 181, 188, 188, 188, 188, 192, 192, 195, 195, 199, 199, 205, 205, 211, 211, 215, 215, 220, 220, 227, 227, 235, 235, 236, 236, 257, 257, 262, 262, 264, 264, 271, 271, 281, 281, 296, 296, 300, 300, 300, 300, 306, 306, 309, 309, 316, 316, 322, 322, 324, 324, 330, 330, 338, 338, 348, 348, 348, 348, 356, 356, 357, 357, 360, 360, 376, 376, 390, 390, 397, 397, 431, 431, 442, 442, 472, 472, 489, 489, 493, 493, 495, 495, 495, 495, 506, 506, 511, 511, 511, 511, 513, 513, 514, 514, 667, 667, 677, 677, 682, 682, 686, 686], "R": [64, 64, 73, 73, 76, 76, 79, 79, 86, 86, 86, 86, 88, 88, 92, 92, 100, 100, 101, 101, 107, 107, 107, 107, 111, 111, 114, 114, 128, 128, 133, 133, 149, 149, 153, 153, 167, 167, 177, 177, 181, 181, 186, 186, 187, 187, 193, 193, 196, 196, 198, 198, 203, 203, 211, 211, 215, 215, 222, 222, 226, 226, 235, 235, 244, 244, 245, 245, 259, 259, 264, 264, 282, 282, 284, 284, 291, 291, 298, 298, 301, 301, 305, 305, 312, 312, 313, 313, 318, 318, 326, 326, 328, 328, 340, 340, 348, 348, 350, 350, 357, 357, 358, 358, 361, 361, 366, 366, 393, 393, 399, 399, 431, 431, 440, 440, 473, 473, 489, 489, 490, 490, 494, 494, 499, 499, 506, 506, 510, 510, 511, 511, 513, 513, 514, 514, 667, 667, 677, 677, 682, 682, 686, 686], "M": [73, 73, 79, 79, 82, 82, 86, 86, 86, 86, 90, 90, 92, 92, 92, 92, 94, 94, 102, 102, 102, 102, 110, 110, 112, 112, 118, 118, 127, 127, 127, 127, 136, 136, 147, 147, 163, 163, 175, 175, 184, 184, 190, 190, 190, 190, 195, 195, 199, 199, 206, 206, 221, 221, 228, 228, 236, 236, 237, 237, 245, 245, 257, 257, 258, 258, 260, 260, 273, 273, 277, 277, 277, 277, 280, 280, 284, 284, 291, 291, 292, 292, 292, 292, 300, 300, 302, 302, 303, 303, 304, 304, 304, 304, 313, 313, 330, 330, 340, 340, 359, 359, 371, 371, 394, 394, 397, 397, 398, 398, 399, 399, 437, 437, 450, 450, 470, 470, 481, 481, 498, 498, 505, 505, 510, 510, 511, 511, 514, 514, 516, 516, 520, 520, 523, 523, 628, 628, 657, 657, 661, 661, 680, 680], "A": [73, 73, 79, 79, 81, 81, 86, 86, 88, 88, 90, 90, 91, 91, 92, 92, 92, 92, 102, 102, 102, 102, 109, 109, 115, 115, 118, 118, 124, 124, 132, 132, 136, 136, 142, 142, 163, 163, 175, 175, 184, 184, 187, 187, 190, 190, 200, 200, 203, 203, 206, 206, 216, 216, 226, 226, 237, 237, 238, 238, 244, 244, 258, 258, 261, 261, 261, 261, 270, 270, 273, 273, 275, 275, 278, 278, 283, 283, 291, 291, 292, 292, 292, 292, 302, 302, 303, 303, 304, 304, 306, 306, 308, 308, 321, 321, 324, 324, 331, 331, 362, 362, 380, 380, 385, 385, 389, 389, 402, 402, 405, 405, 436, 436, 449, 449, 472, 472, 478, 478, 499, 499, 506, 506, 510, 510, 511, 511, 514, 514, 516, 516, 520, 520, 523, 523, 628, 628, 657, 657, 661, 661, 680, 680]}, "dispersion_cm-1": {"(ζ, 0, 0)": {"ζ = 0": [0, 0, 0, 53, 53, 55, 55, 79, 83, 84, 85, 85, 85, 90, 95, 95, 96, 96, 97, 98, 104, "…", 645, 664, 695, 695, 706, 706], "ζ = 1/4*": [48, 50, 51, 64, 70, 73, 73, 77, 83, 85, 85, 87, 88, 89, 95, 96, 97, "…", 663, 689, 691, 702, 702], "ζ = 1/2": [63, 63, 73, 73, 78, 78, 79, 79, 83, 83, 86, 86, 91, 91, 92, 92, 98, 98, 102, 102, 105, 105, 109, 109, 111, 111, 114, 114, 126, 126, "…", 514, 514, 667, 667, 677, 677, 682, 682, 686, 686]}, "(ζ, ζ, 0)": {"ζ = 0": [0, 0, 0, 53, 53, 55, 55, 79, 83, 84, 85, 85, 85, 90, 95, 95, 96, 96, 97, 98, 104, "…", 645, 664, 695, 695, 706, 706], "ζ = 1/4*": [60, 62, 67, 70, 74, 78, 79, 81, 82, 82, 90, 90, 91, 91, 93, "…", 671, 673, 684, 690, 698], "ζ = 1/2": [73, 73, 79, 79, 82, 82, 86, 86, 86, 86, 90, 90, 92, 92, 92, 92, 94, 94, 102, 102, 102, 102, 110, 110, 112, 112, 118, 118, 127, 127, "…", 523, 523, 628, 628, 657, 657, 661, 661, 680, 680]}, "(0, 0, ζ)": {"ζ = 0": [0, 0, 0, 53, 53, 55, 55, 79, 83, 83, 85, 85, 85, 90, 95, 95, 96, 96, 97, 98, 104, 109, 111, "…", 604, 664, 664, 695, 695, 706, 706], "ζ = 1/4*": [15, 15, 25, 42, 42, 64, 64, 73, 79, 79, 80, 85, 86, 86, 94, 94, 97, 97, 99, 100, 109, 111, "…", 604, 664, 664, 695, 695, 706, 706], "ζ = 1/2": [29, 29, 29, 29, 50, 50, 72, 72, 74, 74, 82, 82, 87, 87, 94, 94, 97, 97, 100, 100, 110, 110, 115, 115, 120, 120, 126, 126, 136, 136, "…", 526, 526, 603, 603, 664, 664, 695, 695, 706, 706]}}, "density_of_states": {"bin_width_cm-1": 40, "percent_of_modes": [0, 5, 14, 7, 9, 9, 9, 9, 8, 6, 2, 3, 11, 1, 0, 1, 3, 2]}, "mean_frequency_cm-1": 289, "mean_frequency_by_element_cm-1": {"Ba": 98, "La": 136, "Sc": 303, "O": 356}, "debye_temperature_of_the_mean_frequency_K": 555, "widest_gap_cm-1": 76, "branch_groups": [{"branches": 136, "range_cm-1": [0, 527], "kinetic_energy_percent": {"O": 56, "La": 18, "Sc": 17}}, {"branches": 8, "range_cm-1": [603, 706], "kinetic_energy_percent": {"O": 93}}], "zero_point_energy_meV_per_atom": 53.8, "vibrational_free_energy_meV_per_atom": {"50 K": 54, "100 K": 51, "200 K": 40, "298 K": 20, "600 K": -81, "1000 K": -271}, "vibrational_entropy_J_per_K_mol_atoms": {"50 K": 1.8, "100 K": 6.4, "200 K": 15.8, "298 K": 23.5, "600 K": 39.2, "1000 K": 51.5}, "isochoric_heat_capacity_J_per_K_mol_atoms": {"50 K": 3.9, "100 K": 9.9, "200 K": 17.4, "298 K": 20.7, "600 K": 23.7, "1000 K": 24.5}, "isochoric_specific_heat_at_298_K_J_per_g_K": 0.403, "mean_on_site_force_constant_N_per_m": {"Ba": 97, "La": 192, "Sc": 278, "O": 142}, "rms_displacement_along_one_axis_at_298_K_Å": {"Ba": 0.085, "La": 0.069, "Sc": 0.063, "O": 0.09}, "rms_displacement_along_one_axis_at_0_K_Å": {"Ba": 0.037, "La": 0.033, "Sc": 0.039, "O": 0.061}, "rms_displacement_by_axis_at_298_K_Å": {"Ba": {"c": 0.081, "perpendicular to c": 0.087}, "La": {"c": 0.062, "perpendicular to c": 0.072}, "Sc": {"c": 0.072, "perpendicular to c": 0.059}, "O": {"c": 0.09, "perpendicular to c": 0.09}}}, "ground_state": {"method": "r²SCAN", "program": "dft", "energy_above_hull_meV_per_atom": 0, "magnetic_order": "none"}, "notes_on_the_results": {"notes": ["The optical frequencies at Γ are without the shift of the longitudinal modes, which takes none above the highest.", "The zone's boundary is listed only where a wave doubles the cell. The softest mode there has 46% of its kinetic energy on La, 24% on Ba, 17% on O and 14% on Sc, and moves the atoms mostly perpendicular to c."]}, "run_times": {"this_property": ["r²SCAN single point (48 atoms, 32 k-points): 52 s on 4 vCPUs (AMD EPYC).", "r²SCAN single point, 95 runs: from 38 s (48 atoms, 32 k-points) to 2.8 min (96 atoms, 16 k-points) on 16 vCPUs (AMD EPYC), summing to 2.3 h.", "r²SCAN DFPT permittivity and Born charges with their ground state (48 atoms, 16 k-points, further k-points of its own for the field's response): 5 s on one H100 GPU.", "phonopy, phonon spectrum and thermal properties from given force constants (48 atoms): 16 s on 4 vCPUs (Intel Xeon).", "phonopy, phonon density of states from given force constants (48 atoms): 3 s on 4 vCPUs (Intel Xeon).", "phonopy, phonon dispersion from given force constants (48 atoms): 3 s on 4 vCPUs (Intel Xeon).", "Together these used 37 vCPU-hours and 5 s of an H100."]}}